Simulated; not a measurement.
{"formula": "BaY4In5", "space_group": "P4/mmm", "property": "optical response and colour of a metal", "method": {"name": "r²SCAN", "program": "dft", "known_error": "In our tests on 21 metals, its reflectance near 633 nm missed the measured one by 4 percentage points in the median, but by 19 to 28 in copper, TiN and AuAl₂, and in an earlier test by 38 in VN."}, "notes": ["The spectrum is that of independent particles, without local fields or spin–orbit coupling. The free electrons' damping isn't calculated, but taken as 0.1 eV. The transitions between bands are smeared by 0.1 eV, and their lifetimes, which would smooth peaks and dips, are left out.", "A reflectance is a flat surface's at normal incidence, and the colour is that of its mirror reflection in daylight. They and ε are means over polarisations. The film is free-standing and has that mean ε, and the sunlight is AM1.5G. The sphere is far smaller than the wavelength, and a value for a range is a mean over photon energy.", "The lowest plasmon is taken as the first energy at which ε₁ rises through zero with an ε₂ under 2, or under 5 if that zero is sharp. The strongest peak of energy loss can lie far higher. Over 8 eV ε₁ often grazes zero, so the plasmon can be many eV wide, and another zero could have counted. Its energy hasn't been tested against measurement."], "values": {"unscreened_plasma_energy_of_free_electrons_eV": 3.46, "least_unscreened_plasma_energy_over_polarisations_eV": 2.17, "polarisation_of_plasmon_and_onset": "across c", "lowest_plasmon_eV": 11.69, "interband_onset_eV": null, "reflectance_percent": {"450 nm": 59, "550 nm": 59, "633 nm": 60, "650 nm": 60}, "permittivity_at_633_nm": {"ε1": -3.9, "ε2": 24}, "interband_ε2": {"0.5 eV": 40, "0.75 eV": 27, "1 eV": 35, "1.25 eV": 33, "1.5 eV": 26, "2 eV": 23, "3 eV": 11, "5 eV": 5.6}, "plasmonic_quality_−ε1/ε2_at_633_nm": 0.16, "colour_CIELAB": {"L*": 81, "a*": 0, "b*": 0, "C*": 0}, "sunlight_absorbed_by_an_opaque_piece_percent": 41, "daylight_through_a_10_nm_film_percent": 21, "width_of_hyperbolic_range_eV": 0.0, "absorption_of_a_small_sphere_in_water_um2_per_um3": {"400 to 700 nm": 16, "700 to 1350 nm": 4.7}, "mean_interband_ε2_from_800_to_2500_nm": 31}, "structure": {"cell": {"a": 3.854, "c": 19.245}, "sites": [["Ba", "1a", 0, 0, 0], ["Y", "2g", 0, 0, 0.2169], ["Y", "2g", 0, 0, 0.4056], ["In", "1d", 0.5, 0.5, 0.5], ["In", "2h", 0.5, 0.5, 0.1274], ["In", "2h", 0.5, 0.5, 0.3118]], "relaxed_in": "r²SCAN", "starting_structure": "a calculated one from the Alexandria database"}, "ground_state": {"method": "r²SCAN", "program": "dft", "energy_above_hull_meV_per_atom": 30, "magnetic_order": "none"}, "notes_on_the_results": {"notes": ["The free electrons' plasma energy is 3.46 eV (3.9 across c and 2.2 along c). The plasmon is given for light polarised across c, where the crystal conducts best. That polarisation's ε₁ first rises through zero at 0.72 eV, but with an ε₂ of 25 that is too damped to count as a plasmon. The lowest zero that is sharp, or has little loss, is the plasmon at 11.69 eV.", "Up to 8 eV, the mean ε₂ of the transitions between bands has a local peak of 35 at 1.0 eV. For light polarised across c, the ε₂ of the transitions between bands is already over 1 at 0.3 eV, the lowest energy that is looked at, so no onset is given. A clear window, in which it stays under 1 just above the plasmon, is looked for only where the plasmon lies under 5 eV.", "At 633 nm, depending on the polarisation, it reflects 59% across c and 62% along c, a contrast of 3 points.", "The absorption of a small sphere of it in water has no strong, clear peak between 0.5 and 5 eV, but rises to 82 μm² per μm³ by 5 eV. The sphere's plasmon needs ε₁ near −3.5 and a small ε₂.", "From 1.29 eV to 1.86 eV, ε₁ is negative for one polarisation and positive for another, and that is the widest of several such stretches. But to count as hyperbolic it has to be larger in size than ε₂ in both, and no such range is 0.05 eV wide. Within that stretch it comes nearest at 1.52 eV, where ε is −2.9 + 26i across c and 5.3 + 26i along c."]}, "run_times": {"this_property": ["r²SCAN single point with independent-particle optics (10 atoms, 256 k-points, 128-point k-mesh for the optics, 166 bands, k·p interpolation between the k-points): 2.6 min on 4 vCPUs (AMD EPYC)."]}}